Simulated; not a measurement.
{"formula": "FrMoBr6", "space_group": "C2/c", "property": "magnetic ground state among collinear orders", "method": {"name": "r²SCAN+U+rVV10 (U = 2.7 eV on Mo)", "program": "dft", "known_error": "On oxides and halides with a U in our tests, it told rightly whether a magnet has a net moment or is an antiferromagnet in 158 of 184, missed measured ordered moments by 0.3 μB on average, and gave an order to 10 of 11 that really have none."}, "notes": ["The moments are spins alone, and a site's is that within a sphere whose radius is about 0.4 of its atom's shortest bond. That holds only a third to three quarters of a 4d or 5d ion's spin.", "A label such as Br1 counts that element's sites, in the structure's order.", "The values with spin–orbit coupling rest on a further run, with no atom moved and the spins started along c. All the others leave it out.", "Nearly all the compounds of Fr from which the hull is built are copies of like elements' compounds, so a missing competing phase is likelier than usual."], "caution": "Some of these results are doubtful; see the notes after them.", "values": {"magnetic_order": "ferromagnetic", "kind_of_order_is_decided_in_this_method": false, "net_moment_μB_per_formula_unit": 1.0, "magnetisation_T": 0.045, "site_moments_μB": {"Mo": 1.07, "Br1": -0.05, "Br2": -0.06, "Br3": -0.04}, "with_spin_orbit": {"sizes_of_spin_moments_μB": {"Mo": 1.1}, "net_spin_moment_μB_per_formula_unit": 1.02}, "without_it_on_the_same_k_points": {"sizes_of_spin_moments_μB": {"Mo": 1.07}, "net_spin_moment_μB_per_formula_unit": 1.0}, "list_of_orders": [{"order": "parallel spins", "energy_meV_per_magnetic_atom": 0}, {"order": "spins opposed in none of the Mo–Mo pairs at 6.53 Å, none at 7.07 Å and half at 7.23 Å", "energy_meV_per_magnetic_atom": 0.6}, {"order": "spins opposed in none of the Mo–Mo pairs at 6.53 Å, none at 7.07 Å and all at 7.23 Å", "energy_meV_per_magnetic_atom": 1.2}, {"order": "spins opposed in none of the Mo–Mo pairs at 6.53 Å, all at 7.07 Å and none at 7.23 Å", "energy_meV_per_magnetic_atom": 2.3}, {"order": "spins opposed in all of the Mo–Mo pairs at 6.53 Å, half at 7.07 Å and half at 7.23 Å", "energy_meV_per_magnetic_atom": 4.3}]}, "structure": {"cell": {"a": 12.551, "b": 6.532, "c": 12.903, "beta": 101.35}, "sites": [["Fr", "4e", 0, 0.0987, 0.25], ["Mo", "4c", 0.25, 0.25, 0], ["Br", "8f", 0.0767, 0.3976, 0.8981], ["Br", "8f", 0.1502, 0.0666, 0.5376], ["Br", "8f", 0.2127, 0.4174, 0.1653]], "relaxed_in": "r²SCAN+U+rVV10 (U = 2.7 eV on Mo)", "starting_structure": "a guess, made by putting other elements into another crystal's structure, with its cell estimated from like compounds, by learned potentials and a fit to DFT's volumes"}, "ground_state": {"method": "r²SCAN+U+rVV10", "program": "dft", "energy_above_hull_meV_per_atom": 89}, "notes_on_the_results": {"notes": ["By their coarse meshes of k-points, the list's energies can be several meV off.", "The magnetic order is undecided, since the lowest states are too close to rank with confidence. One of them has opposed spins and no net moment, and the values are for another.", "This is the lowest state found from ten collinear starts. The list's distances and energies, per Mo, are from rougher runs with fewer k-points, on the structure relaxed from parallel spins. With the full k-points, and relaxed only where that promised a gain, the best other state of short period (spins opposed in none of the pairs at 6.53 Å, none at 7.07 Å and all at 7.23 Å) lies 1.3 meV per Mo higher. An order that turns over less often, as with two layers up and two down, or unevenly, as with one spin in four, lies closer to parallel spins, at +0.7 meV per Mo with the full k-points, but isn't counted as the best other state. The gap depends on the order: in r²SCAN+U+rVV10 and on the same k-points, another state, with opposed spins and no net moment, has a gap that is 0.13 eV wider. In the rougher runs, an opposed order at +2.7 meV per Mo has a gap in r²SCAN+U+rVV10 that is 0.29 eV wider than parallel spins'. The list leaves out further states, from +2.6 up.", "The electrons with a U may settle in several states, and this is the lowest that a search found in this cell.", "The gap in r²SCAN+U+rVV10 may be too narrow, but a U on Mo or W can also open a gap in a crystal that is really a metal."]}}